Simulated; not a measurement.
{"formula": "VO(SO4)", "space_group": "P4/n", "property": "orbital make-up of the electronic states", "method": {"name": "r²SCAN+U+rVV10 (U = 1 eV on V), with Löwdin's projections of the states", "program": "our DFT code", "known_error": "In our tests on eleven compounds of Cr to Ni, VASP's U, which acts on other orbitals than our DFT code's, gave the d states 1 to 9 points more of the valence edge, in one made the lowest empty state another band's, and moved the d states' centre up by up to 0.4 eV and the anion's p down by up to 0.6 in the five where those were compared, while another choice of orbitals often changes a share by 10 to 60% of itself."}, "notes": ["Our DFT code projects the states on free atoms' orbitals, made orthogonal by Löwdin's method, and our own script averages over energy, so counts and shares are approximate.", "A shell's centre is the mean energy of the middle 80% of its filled states, over all its element's atoms, and its marks are the means around their 10% and 90% points. Its count includes its share of the bonds, so a formally empty shell has one too.", "What a shell has below the lowest energy that is counted, as in the 2s bands of N, O and F, is left out, so its count can be short.", "Energies are from the valence-band top, and states are counted down to −12 eV. A shell may have gaps between its marks, so its centre is a mean and needn't be a level. Weight in a distant band can pull a mark far out, and the centre too.", "The U lowers the filled states of the shell that it acts on and raises the empty ones, so these figures depend on its size.", "The shares of the highest filled and the lowest empty state are means over any states that are degenerate with them. Those within 0.3 eV can differ, since a flatter band nearby can outweigh that state.", "The rest of the states lies in shells that aren't named, such as most elements' outer s, or in no orbital, as between the atoms. Most metals' empty p shells aren't projected on, so their neighbours' counts and shares take in part of that weight.", "The remaining notes are on the crystal's structure and ground state.", "A real form can lie above another if it is made at high pressure or temperature. DFT can also misrank two forms, as r²SCAN puts rutile above anatase, and hcp Co above bcc.", "r²SCAN+U+rVV10 can choose the wrong magnetic order, or give one to a crystal that really has none.", "A U can give moments to a compound with one d electron that really has none, as it does the metal SrVO₃, and VO₂, whose ions really pair."], "caution": "The crystal's structure or ground state is in some doubt; see the notes after the results.", "values": {"filled_shells": {"V 3d": {"electrons_per_atom": 3.0, "centre_eV": -3.28, "lower_mark_eV": -6.9, "upper_mark_eV": -0.2}, "S 3p": {"electrons_per_atom": 1.2, "centre_eV": -7.72, "lower_mark_eV": -8.5, "upper_mark_eV": -4.8}, "O 2p": {"electrons_per_atom": 4.8, "centre_eV": -4.21, "lower_mark_eV": -8.2, "upper_mark_eV": -1.9}}, "shares_within_0.3_eV_of_the_valence_band_top_percent": {"V 3d": 70, "O 2p": 27, "S 3p": 1, "the rest": 2}, "shares_within_0.3_eV_of_the_conduction_band_bottom_percent": {"V 3d": 72, "O 2p": 23, "S 3p": 1, "the rest": 4}, "shares_of_the_highest_filled_state_percent": {"V 3d": 65, "O 2p": 33, "the rest": 2}, "shares_of_the_lowest_empty_state_percent": {"V 3d": 73, "O 2p": 22, "the rest": 6}, "other_spins_edge_below_the_valence_band_top_eV": 1.34, "other_spins_edge_above_the_conduction_band_bottom_eV": 0.77, "top_and_bottom_have_opposite_spins": false}, "structure": {"origin_choice": 2, "cell": {"a": 6.233, "c": 3.955}, "sites": [["V", "2c", 0.25, 0.25, 0.1258], ["S", "2a", 0.25, 0.75, 0], ["O", "2c", 0.25, 0.25, 0.7216], ["O", "8g", 0.0626, 0.7042, 0.7832]], "relaxed_in": "r²SCAN+U+rVV10 (U = 1 eV on V)", "starting_structure": "a measured one from the Crystallography Open Database"}, "ground_state": {"method": "r²SCAN+U+rVV10", "program": "our DFT code", "energy_above_hull_meV_per_atom": 11, "magnetic_order": "ferromagnetic", "kind_of_order_is_decided_in_this_method": false}, "notes_on_the_results": {"notes": ["The remaining notes are on the crystal's structure and ground state.", "The crystal lies 11 meV per atom above another structure of this formula, a measured one (COD 1557985) in space group Pnma.", "The magnetic order is undecided, since the lowest states are too close to rank with confidence.", "The gap depends on the order: in r²SCAN+U+rVV10 and on the same k-points, another state, with opposed spins and no net moment, has a gap that is 0.32 eV wider.", "The electrons with a U may settle in several states, and this is the lowest that a search found in this cell."]}, "run_times": {"this_property": ["Our DFT code, r²SCAN+U+rVV10 single point with density of states (14 atoms, 112 k-points, 1,134-point k-mesh for the density of states, spin-polarised): 30 s on 16 vCPUs (Intel Xeon)."]}}